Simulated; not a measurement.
{"formula": "Nb5Ge3", "space_group": "I4/mcm", "property": "surface energy and work function", "of": {"face": "(1 0 0)", "termination": "Nb, with Ge at 1.14 Å beneath it as cut"}, "method": {"name": "r²SCAN on a slab", "program": "dft", "known_error": "In our r²SCAN tests, work functions were 0.2 eV too low on average and up to 0.7 (37 faces of 16 crystals), and five elements' mean surface energies within 21% of measurement; compounds' are untested."}, "notes": ["The surface stress is rough: in our test on one face of a metal, it went from 0.8 to 1.9 N/m with the mesh and the thickness.", "The cut isn't flat, but goes round some atoms.", "The cut breaks 30.6 Nb–Ge (2.70 to 2.71 Å) and 30.6 Nb–Nb (3.32 to 3.38 Å) bonds per nm², for the two new faces together.", "The slab is bare and stoichiometric. A learned potential (PET-OMat) chose its cut and starting positions, from which r²SCAN relaxed it. A reconstruction may have been missed, and no other thickness was tried."], "caution": "The crystal's structure or ground state is in some doubt; see the notes after the results.", "structure": {"cell": {"a": 10.188, "c": 5.138}, "sites": [["Nb", "4b", 0, 0.5, 0.25], ["Nb", "16k", 0.0758, 0.2222, 0], ["Ge", "4a", 0, 0, 0.25], ["Ge", "8h", 0.1654, 0.6654, 0]], "relaxed_in": "r²SCAN", "starting_structure": "a calculated one from the Materials Project", "slab": {"atoms": 48, "thickness_A": 15.3, "surface_cell": {"a": 5.14, "b": 10.19, "gamma": 90.0}}}, "values": {"surface_energy_J_per_m2": 2.33, "work_function_eV": 3.34, "tensile_surface_stress_averaged_over_directions_N_per_m": 2.5, "outer_atoms_move_out_from_slab_middle_A": {"Nb": -0.29}}, "ground_state": {"method": "r²SCAN", "program": "dft", "energy_above_hull_meV_per_atom": 13, "magnetic_order": "none"}, "notes_on_the_results": {"notes": ["The remaining notes are on the crystal's structure and ground state.", "The crystal lies 13 meV per atom above another structure of this formula, one from Alexandria in space group I4/mcm too but with its atoms arranged differently."]}, "run_times": {"this_property": ["The learned potential PET-OMat, first guess at the structure, which DFT may not use (16 atoms): 10 s on 4 vCPUs (AMD EPYC).", "The learned potential PET-OMat, screening and relaxations of candidate slabs, 3 runs (at most 112 atoms): from 67 s (1 face) to 2.5 min (12 faces) on 16 vCPUs (AMD EPYC), summing to 5.0 min.", "r²SCAN relaxation in a fixed cell, 4 runs (cell with vacuum): from 56 s (48 atoms, 25 k-points, 6 steps) to 1.8 min (64 atoms, 20 k-points, 6 steps) on 16 vCPUs (AMD EPYC), summing to 4.8 min.", "r²SCAN single point, 7 runs: from 44 s (16 atoms, 1,089 k-points) to 4.1 min (32 atoms, 432 k-points) on 16 vCPUs (AMD EPYC), summing to 11 min.", "r²SCAN single point (16 atoms, 960 k-points): 1.9 min on 4 vCPUs (AMD EPYC 9R45).", "Together these used 5.6 vCPU-hours.", "These runs were for 4 cuts of its faces together."]}}